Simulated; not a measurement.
{"formula": "In2USnTe4", "space_group": "P2/m", "property": "Bader charges", "method": {"name": "r²SCAN+rVV10, with Bader's analysis of the density", "program": "our DFT code", "known_error": "In our tests on over 100 crystals, our DFT code's and VASP's mean charges of an element differed by 0.01 e in the median, and by about 0.3 e at most, in perchlorates, where our DFT code's match a calculation with all the electrons."}, "notes": ["Sites are numbered by element in the order of the structure's list, and are given only where an element's atoms differ by 0.05 e or more.", "A Bader charge is not an oxidation state: in a salt it's usually smaller, and in an alloy it also counts how the atoms share the space.", "Our own script averages the atoms' charges, and gives any maximum of the density on a bond between two like atoms of a non-metal or metalloid to those atoms.", "Electrons between the atoms, as in an electride, count as an atom's unless the density has a maximum there.", "The values leave out spin–orbit coupling.", "The remaining notes are on the crystal's structure and ground state.", "A partly filled 5f shell has several states in r²SCAN, and a calculation can end in one that is up to 0.1 eV per atom above the lowest, with another gap and another ranking of the magnetic orders. In our tests, r²SCAN's volumes for metals with moments on uranium ran from 4% too small to 7% too large.", "DFT can miss strong correlation in the 5f bands of uranium, so the real states at the Fermi level may be quite different.", "r²SCAN+rVV10 can give a metal moments that are too large, or that the real one lacks, and can choose the wrong order."], "caution": "The crystal's structure or ground state is in some doubt; see the notes after the results.", "values": {"mean_charges_e": {"In": 0.57, "U": 1.67, "Sn": 0.69, "Te": -0.87}, "charges_of_unlike_sites_e": {"Te1": -0.93, "Te2": -0.82}, "mean_basin_volumes_Å3": {"In": 27.6, "U": 24.0, "Sn": 26.2, "Te": 40.0}}, "structure": {"cell": {"a": 7.815, "b": 4.386, "c": 8.128, "beta": 107.79}, "sites": [["In", "1a", 0, 0, 0], ["In", "1e", 0.5, 0.5, 0], ["U", "1f", 0, 0.5, 0.5], ["Sn", "1g", 0.5, 0, 0.5], ["Te", "2m", 0.2364, 0, 0.7322], ["Te", "2n", 0.2455, 0.5, 0.262]], "relaxed_in": "r²SCAN+rVV10", "starting_structure": "a calculated one from the Alexandria database"}, "ground_state": {"method": "r²SCAN+rVV10", "program": "our DFT code", "energy_above_hull_meV_per_atom": 99, "magnetic_order": "antiferromagnetic"}, "notes_on_the_results": {"notes": ["The remaining notes are on the crystal's structure and ground state.", "The ground state's moments on uranium are the spins alone, without the orbital moments that spin–orbit coupling brings. The real moments on uranium, and their order, may be quite different, and in many such metals they vanish."]}, "run_times": {"this_property": ["Our DFT code, r²SCAN+rVV10 single point with Bader charges (16 atoms, 168 k-points, spin-polarised): 3.5 min on 16 vCPUs (Intel Xeon)."]}}